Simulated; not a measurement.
{"formula": "K8Cr4UO18(NO3)2", "space_group": "P-1", "property": "elastic stiffness", "method": {"name": "r²SCAN, from the stresses under strains of about 1% with the atoms relaxed, at 0 K", "program": "dft", "known_error": "In our tests of r²SCAN on semiconductors and insulators without moments, the bulk modulus was typically 6% from the measured one (167 crystals), and the shear modulus 4%, mostly too high (57)."}, "notes": ["The constants are the independent ones, in Voigt's notation, with x along a and y in the plane of a and b.", "The first three moduli are a polycrystal's, as Hill's means of Reuss's and Voigt's bounds, and they give the sound speeds and the Debye temperature. The hydrostatic bulk modulus is a single crystal's, in the limit of zero pressure. The minimum conductivity is Cahill's estimate of what vibrations alone would carry in the same solid fully disordered, at high temperature, and isn't the crystal's.", "An elastically stable crystal can still have unstable vibrations.", "The values leave out spin–orbit coupling.", "The remaining notes are on the crystal's structure and ground state.", "Where empty 5f levels set the gap, that in r²SCAN can be far narrower than a hybrid functional's, and we haven't tested it against measurement.", "With spin–orbit coupling a gap in r²SCAN is usually too narrow, so it needn't be nearer the real one than the gap without."], "caution": "The crystal's structure or ground state is in some doubt; see the notes after the results.", "structure": {"cell": {"a": 6.993, "b": 9.712, "c": 9.688, "alpha": 105.84, "beta": 98.32, "gamma": 93.11}, "sites": [["K", "2i", -0.0067, 0.2632, 0.7529], ["K", "2i", 0.2581, 0.5098, 0.5433], ["K", "2i", 0.383, 0.0933, 0.3522], ["K", "2i", 0.3877, 0.6874, 0.9441], ["Cr", "2i", 0.1227, 0.8737, 0.6347], ["Cr", "2i", 0.1477, 0.3898, 0.1618], ["U", "1a", 0, 0, 0], ["N", "2i", 0.4974, 0.7023, 0.2916], ["O", "2i", 0.0095, 0.4705, 0.2739], ["O", "2i", 0.0175, 0.2411, 0.0398], ["O", "2i", 0.0129, 0.9844, 0.7637], ["O", "2i", 0.0406, 0.2468, 0.4759], ["O", "2i", 0.2185, 0.4958, 0.0728], ["O", "2i", 0.2287, 0.9661, 0.5465], ["O", "2i", 0.2608, 0.0059, 0.0456], ["O", "2i", 0.2841, 0.7942, 0.7138], ["O", "2i", 0.3352, 0.3445, 0.2533], ["O", "2i", 0.3801, 0.3653, 0.7745], ["O", "2i", 0.4112, 0.7933, 0.2433], ["O", "2i", 0.46, 0.6783, 0.4064]], "relaxed_in": "r²SCAN", "starting_structure": "a measured one from the Crystallography Open Database"}, "values": {"bulk_modulus_GPa": 26.0, "shear_modulus_GPa": 13.0, "young_modulus_GPa": 33.5, "poisson_ratio": 0.29, "elastically_stable": true, "elastic_constants_GPa": {"C11": 40.1, "C12": 15.3, "C13": 10.8, "C22": 54.9, "C23": 25.3, "C33": 57.1, "C44": 17.6, "C55": 11.5, "C66": 8.9, "C14": -0.7, "C15": -5.6, "C16": -1.4, "C24": 2.5, "C25": 1.2, "C26": -3.3, "C34": 0.3, "C35": -7.0, "C36": -3.4, "C45": 0.3, "C46": 0.9, "C56": -1.2}, "density_g_per_cm3": 3.12, "hydrostatic_bulk_modulus_GPa": 23.8, "bulk_modulus_bounds_GPa": [23.8, 28.3], "shear_modulus_bounds_GPa": [11.8, 14.3], "universal_anisotropy_index": 1.3, "bulk_over_shear_modulus": 2.0, "young_moduli_along_x_y_z_GPa": [32.6, 37.4, 39.7], "linear_compressibilities_along_x_y_z_per_TPa": [22.1, 6.08, 13.9], "longitudinal_sound_speed_km_per_s": 3.73, "transverse_sound_speed_km_per_s": 2.04, "mean_sound_speed_km_per_s": 2.28, "debye_temperature_K": 269, "minimum_lattice_thermal_conductivity_W_per_m_K": 0.69}, "ground_state": {"method": "r²SCAN", "program": "dft", "energy_above_hull_meV_per_atom": 0, "magnetic_order": "none"}, "notes_on_the_results": {"notes": ["The remaining notes are on the crystal's structure and ground state.", "The ground state's band edges weren't searched for again with spin–orbit coupling, so its gap with that may be too wide."]}, "run_times": {"this_property": ["r²SCAN relaxation in a fixed cell for the elastic constants, 13 runs (39 atoms, 36 k-points): from 35 s to 2.6 min (both of those: 6 steps) on 16 vCPUs, summing to 18 min."]}}